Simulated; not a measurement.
{"formula": "Pb2VO2(SeO3)2Cl", "space_group": "P2_1", "property": "the gap and the moments in a hybrid functional", "method": {"name": "a hybrid functional, starting from the crystal as relaxed in r²SCAN", "program": "dft", "settings": {"hybrid": "r2SCANh"}, "run_in": "r²SCANh", "as_run": ["The DFT code calculated the crystal as relaxed in r²SCAN, with no atom moved, in r²SCANh, which has 10% exact exchange at every range, with the rest of exchange and correlation from r²SCAN."], "in_general": "Bands and any moments are made self-consistent in the hybrid from the ground state's magnetic order, with atoms held and without spin–orbit coupling. The less a crystal screens, the more exact exchange it needs. In our tests against 125 nonmagnetic solids' measured gaps, HSE06 was mostly nearer where PBE0 gave under 5 eV, which averaged 0.5 too wide. PBE0 was nearer above. Beyond 6.5 eV both fell short. The DFT code gives the levels and the moments, and our own scripts find the band edges among them.", "caveats": ["Spin–orbit coupling, which is left out, may narrow this gap. In our tests on 186 insulators with lead, pooled over methods from PBE and r²SCAN to hybrids and G₀W₀, it took 0.3 eV off the gap in the median, and up to 1.4."]}, "notes": ["The DFT code calculated the crystal as relaxed in r²SCAN, with no atom moved, in r²SCANh, which has 10% exact exchange at every range, with the rest of exchange and correlation from r²SCAN."], "structure": {"cell": {"a": 8.404, "b": 5.297, "c": 10.774, "beta": 112.11}, "sites": [["Pb", "2a", 0.1771, 0, 0.1862], ["Pb", "2a", 0.2982, 0.4585, 0.5028], ["V", "2a", 0.3517, 0.4724, 0.94], ["Se", "2a", 0.1265, 0.963, 0.8052], ["Se", "2a", 0.4897, 0.4534, 0.2737], ["Cl", "2a", 0.1212, 0.9408, 0.4424], ["O", "2a", 0.0864, 0.4136, 0.2555], ["O", "2a", 0.1352, 0.2333, 0.8939], ["O", "2a", 0.1843, 0.7366, 0.934], ["O", "2a", 0.3268, 0.3848, 0.127], ["O", "2a", 0.3341, 0.5108, 0.7862], ["O", "2a", 0.4188, 0.709, 0.334], ["O", "2a", 0.4409, 0.2278, 0.3698], ["O", "2a", 0.4734, 0.1547, 0.969]], "relaxed_in": "r²SCAN", "starting_structure": "a measured one from the Crystallography Open Database"}, "values": {"band_gap_by_r²SCANh_in_eV": 2.29}, "notes_on_the_results": {"notes": ["Band gap (r²SCANh): 2.29 eV, indirect, from a point near k = (0, 0.36, 0.5) to Γ. The least direct gap is 2.40 eV, at the zone-boundary point k = (0, 0, 0.5). Spin–orbit coupling, which is left out, may narrow this gap. In our tests on 186 insulators with lead, pooled over methods from PBE and r²SCAN to hybrids and G₀W₀, it took 0.3 eV off the gap in the median, and up to 1.4. r²SCAN's own gap is 1.60 eV, and its least direct gap is 1.69 eV. Here k is in the reciprocal axes of the conventional cell."]}, "run_times": {"this_calculation": ["r²SCANh single point with band energies (28 atoms, 30 k-points, bands at 7 k-points): 68 s on 16 vCPUs (AMD EPYC)."]}}